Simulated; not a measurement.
{"formula": "C12H14B2F8N2", "space_group": "P2_1/c", "property": "band gap", "method": {"name": "HSE06, without phonons or spin–orbit coupling, but for the values that name the coupling", "program": "dft", "known_error": "In our tests on crystals of molecules or rare-gas atoms, HSE06's gap was 2 to 4.6 eV narrower than our G₀W₀'s and 3.8 narrower than one measured band gap, though 0.3 above one edge of absorption."}, "notes": ["Coordinates of k are in the reciprocal axes of the conventional cell."], "caution": "The crystal's structure or ground state is in some doubt; see the notes after the results.", "values": {"band_gap_eV": 4.03, "gap_type": "direct", "valence_top_at": "zone-boundary point k = (0.5, 0, 0)", "conduction_bottom_at": "zone-boundary point k = (0.5, 0, 0)", "least_direct_gap_eV": 4.03, "band_gap_with_spin_orbit_eV": 4.03}, "structure": {"cell": {"a": 5.371, "b": 8.797, "c": 14.545, "beta": 103.29}, "sites": [["C", "4e", 0.0641, 0.2224, 0.0064], ["C", "4e", 0.1487, 0.5979, 0.1136], ["C", "4e", 0.2006, 0.2401, 0.8653], ["C", "4e", 0.2406, 0.1103, 0.0393], ["C", "4e", 0.3791, 0.1279, 0.8949], ["C", "4e", 0.4044, 0.0601, 0.9836], ["H", "4e", 0.0664, 0.7361, 0.9527], ["H", "4e", 0.0599, 0.5043, 0.1427], ["H", "4e", 0.1736, 0.2953, 0.7973], ["H", "4e", 0.2308, 0.5609, 0.0558], ["H", "4e", 0.2974, 0.6461, 0.1699], ["H", "4e", 0.246, 0.0657, 0.109], ["H", "4e", 0.4935, 0.0939, 0.8463], ["B", "4e", 0.3473, 0.6577, 0.8223], ["N", "4e", 0.0459, 0.2853, 0.9209], ["F", "4e", 0.2091, 0.7923, 0.8246], ["F", "4e", 0.2141, 0.5629, 0.7494], ["F", "4e", 0.3765, 0.5832, 0.9095], ["F", "4e", 0.4132, 0.1913, 0.6952]], "relaxed_in": "r²SCAN+rVV10", "starting_structure": "a measured one from the Crystallography Open Database"}, "ground_state": {"method": "r²SCAN+rVV10", "program": "dft", "energy_above_hull_meV_per_atom": 156, "band_gap_eV": 3.29, "magnetic_order": "none"}, "notes_on_the_results": {"notes": ["Spin–orbit coupling doesn't change the gap in r²SCAN on this structure, and so is taken not to change HSE06's.", "The remaining notes are on the crystal's structure and ground state.", "The crystal's relaxation moved far from the starting structure.", "Its volume ends 9% smaller than in the measured structure from which it began. The calculation leaves out thermal and zero-point expansion."]}, "run_times": {"this_property": ["HSE06 single point with band energies (76 atoms, 18 k-points, bands at 6 k-points): 37 s on 32 vCPUs (Intel Xeon).", "r²SCAN single point, 2 runs (76 atoms): 9 s (60 k-points) and 11 s (16 k-points) on 16 vCPUs.", "r²SCAN single point with band energies, 2 runs (76 atoms, 16 k-points): 21 s (bands at 27 k-points) and 39 s (bands at 68 k-points) on 16 vCPUs (Intel Xeon).", "r²SCAN+SOC single point with band energies (76 atoms, 16 k-points, with a search for the band edges over many further k-points): 23 s on 16 vCPUs (Intel Xeon).", "Together these used 47 vCPU-minutes.", "Of these, the runs added for a study of the band edges with spin–orbit coupling (methods run: r²SCAN, r²SCAN+SOC) used 27 vCPU-minutes.", "A calculation may also rest on runs that weren't added for it."]}}